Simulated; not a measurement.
{"film": "amorphous Ta₃N₅", "guest": "Sb", "method": "Plane-wave PAW DFT in our DFT code, at Γ, in fixed periodic cells with one added atom of the guest. Many starts were proposed by a learned potential, and r²SCAN found every structure here, with a cutoff of 330 eV, coarse grids and a held total spin. Energies are single points at those structures, with a free spin and the program's search for lower electronic states, in r²SCAN, r²SCAN+rVV10 and PBEsol at 570 eV, and in HSE06 and DD-PBE0 at 510 eV. (The cutoffs are smooth, and the program's warnings quote their upper ends, 10% higher.) Another method may prefer another site, spin or path than r²SCAN's. DD-PBE0 is PBE0 with 1/ε∞ of exact exchange, here 0.11. A full shell with a wide gap was tested for a magnetic state only in r²SCAN. There is no spin–orbit coupling, and no thermal or zero-point term. A cell's highest filled and lowest empty Kohn–Sham levels are given where they lie at the guest, shifted for its images, which can put them outside the gap.", "cells": "The film is modelled by 5 periodic cells, with no surface, which were chosen from 8 for a low energy and a wide gap. They were quenched from the melt, with springs to keep hot anions from pairing: 3 by the learned potential NEP89, under 1 GPa, at a median of about 40 K/ps and 2 by the learned potential PET-MAD-S 1.6 at a median of about 300 K/ps. The learned potential PET-MAD-S 1.6 then annealed each briefly and kept whichever of 230 or more local disturbances lowered it, and r²SCAN+rVV10 relaxed it to zero stress. This record uses 2 of them.", "check_against_measurements": "We found no measured energy of solution or charge level to check these against. Ten ions' bonds in silica, two silicate glasses and As₂Se₃ were a mean of 3.7% from those in X-ray absorption, and mostly too long, which missed our mark of 3%. The measured ions have compensating charges nearby, which these lack, and six are in a glass of another composition.", "known_errors": "Cells scatter by a median 0.14 eV, and in 10 trials another seed's first search moved the stablest energy by a mean of 0.15 eV (each about 6% of a typical one), and at worst by 0.65 eV. In cells four times as large, 9 energies at charge +1 moved by a mean of 0.02 eV (about 1%), 16 at +2 by 0.10 eV (2%), and 10 at higher charges by 0.25 eV (5%), and at worst by 0.53 eV. About a tenth of charged sites have a potential that is centred away from the guest, and can be further off. VASP's r²SCAN, at the same structures, differed from 21 energies of solution by a mean of 0.04 eV (1.5%). A search twice as hard found a site over 0.1 eV lower for 16 of 81 charges, and ended that much higher for 3. Real films have rarer and deeper sites, and other defects, than a few small cells do, and their density may differ.", "film_alone": {"atoms_in_a_cell": {"N": 70, "Ta": 42}, "density_g_per_cm3": 10.28, "r²SCAN_permittivity_at_Γ_as_a_median_of_three_cells": {"static": 42.15, "optical": 8.98}, "gap_at_Γ_eV": {"r²SCAN": 1.71, "r²SCAN+rVV10": 1.7, "PBEsol": 1.41, "HSE06": 2.33, "DD-PBE0": 2.14}}, "definitions": "An energy of solution is that of moving one atom from its own crystal (rhombohedral Sb, relaxed in each semilocal method on a dense mesh), or from the vacuum, to the lowest site found in a cell. Any electrons go to or from the middle of that method's gap. A real contact sets another Fermi level, and each eV higher adds the charge × 1 eV, so a negative energy needn't mean that the metal dissolves. A charge is the whole cell's, and needn't be the guest's oxidation state. Its images are corrected by Kumagai and Oba's scheme. Charges from −1 to +5 were tried. A learned potential relaxed over 100 starts in a cell, in its voids and its bonds, and at each charge r²SCAN relaxed the lowest few and some others. The guest replaces no atom, so a slow reaction with the film could end lower. A charge has values only if r²SCAN leaves no loose electron, hole or spin in the film in at least half of the cells, though the film's own bonds may take up or give a pair of electrons. A level under 0 or over the gap lies in a band. Two of the film's atoms count as bonded up to 0.33 Å over their covalent radii's sum, unless both are Si, Ge, B or P and they share two or more N, O or C neighbours. A bond is listed as broken or made only if their distance also changes by over 0.5 Å, and a metal's contacts with metals, Si or Ge aren't listed.", "stablest_charge_at_mid-gap": {"r²SCAN": "+3", "r²SCAN+rVV10": "+3", "PBEsol": "+3", "HSE06": "+5", "DD-PBE0": "+3"}, "its_mean_energy_of_solution_eV": {"from_the_free_atom": {"r²SCAN": -3.05, "r²SCAN+rVV10": -3.64, "PBEsol": -4.06, "HSE06": -3.52, "DD-PBE0": -3.22}}, "references'_moments_μB": {"the_free_atom": 3.0}, "mean_charge_levels_over_the_valence_edge_eV": {"r²SCAN": {"+5/+3": 0.75}, "r²SCAN+rVV10": {"+5/+3": 0.75}, "PBEsol": {"+5/+3": 0.62}, "HSE06": {"+5/+3": 1.19}, "DD-PBE0": {"+5/+3": 1.04}}, "methods_agree_on": {"the_stablest_charge": false, "the_sign_from_its_crystal": true, "the_sign_from_the_free_atom": true}, "by_charge": {"+3": {"mean_from_the_free_atom_eV": {"r²SCAN": -3.05, "r²SCAN+rVV10": -3.64, "PBEsol": -4.06, "HSE06": -3.47, "DD-PBE0": -3.22}, "r²SCAN_lowest_sites": {"cell 1": {"from_its_crystal_eV": -0.32, "charge_correction_in_that_eV": 0.27, "film's_bonds_changed": {"broken": {"Ta–N": 2}, "made": {"Ta–N": 1}}, "neighbours_Å": "N 2.10, N 2.11, N 2.23", "guest's_Bader_charge_e": 1.71, "cell's_moment_μB": 0, "atoms_within_3.6_Å_of_the_guest_xyz": "N -2.08 -0.09 -0.25; N -0.19 -0.36 2.07; N -0.54 -2.16 0.06; N -0.17 -1.15 -2.54; N 2.21 -1.74 -0.57; N 2.28 1.59 -0.82; N -1.41 2.57 -0.58; Ta 0.48 -2.31 2.02; Ta -2.12 -0.99 -2.18; Ta -2.77 1.68 0.47; Ta -2.60 -1.82 1.02; Ta 3.26 -0.15 -0.83"}, "cell 2": {"charge_correction_in_that_eV": 0.18, "film's_bonds_changed": {"broken": {"Ta–N": 2}, "made": {"Ta–N": 5}}, "neighbours_Å": "N 2.08, N 2.13, N 2.26, N 2.36", "guest's_Bader_charge_e": 1.75, "cell's_moment_μB": 0, "atoms_within_3.6_Å_of_the_guest_xyz": "N 0.20 0.72 1.94; N 1.91 0.93 -0.09; N 1.20 -1.79 0.67; N -0.96 2.12 -0.40; Ta 2.30 0.33 1.90; N -0.07 0.62 -3.03; N 0.47 -2.38 -2.23; Ta -0.74 2.62 1.89; Ta -1.48 1.98 -2.23; N -1.86 -2.71 -0.55; N -3.46 -0.09 -0.23; N -0.13 -1.56 3.12; Ta 0.01 -3.47 -0.66"}}}, "+5": {"mean_from_its_crystal_eV": {"r²SCAN": -0.31, "r²SCAN+rVV10": -0.65, "PBEsol": -0.77}, "mean_from_the_free_atom_eV": {"r²SCAN": -2.85, "r²SCAN+rVV10": -3.44, "PBEsol": -3.87, "HSE06": -3.52, "DD-PBE0": -3.16}, "r²SCAN_lowest_sites": {"cell 1": {"from_its_crystal_eV": 0.1, "charge_correction_in_that_eV": 0.64, "film's_bonds_changed": {"made": {"N–N": 1, "Ta–N": 1}}, "neighbours_Å": "N 2.09, N 2.16, N 2.17", "guest's_Bader_charge_e": 1.75, "cell's_moment_μB": 0, "atoms_within_3.6_Å_of_the_guest_xyz": "N 1.54 -0.16 -1.41; N -1.65 0.79 -1.15; N 1.08 1.81 0.49; N -0.77 -2.22 1.48; N -2.61 0.02 1.64; Ta -3.21 -0.15 -0.20; Ta 2.53 1.71 -1.12; N 2.04 -0.15 2.52; N -2.65 -1.81 -1.00; Ta -1.37 2.18 -2.42; Ta 2.63 -1.97 -1.35; Ta 0.11 3.52 0.57; N -1.65 2.86 1.38"}, "cell 2": {"charge_correction_in_that_eV": 0.43, "film's_bonds_changed": {"broken": {"Ta–N": 7}, "made": {"Ta–N": 9}}, "neighbours_Å": "N 1.98, N 2.01, N 2.04, N 2.06, N 2.06", "guest's_Bader_charge_e": 2.61, "cell's_moment_μB": 0, "atoms_within_3.6_Å_of_the_guest_xyz": "N 1.68 -0.92 -0.50; N -1.68 0.73 -0.82; N 0.32 0.89 1.81; N -0.96 -1.82 0.06; N 1.13 1.47 -0.90; N 0.85 -2.04 2.07; Ta 2.02 2.09 1.33; Ta 2.87 0.57 -1.42; Ta 1.92 -2.69 0.29; Ta -2.99 -1.55 -0.16; Ta -3.06 1.46 0.60; N -2.71 0.34 2.19; Ta 0.88 -0.54 3.39; Ta -0.91 -3.07 1.56"}}}}, "charges_with_no_value": {"−1": "In r²SCAN an electron lies in the film, away from the guest, in most or all of the cells.", "0": "In r²SCAN an electron lies in the film, away from the guest, in most or all of the cells.", "+1": "In r²SCAN an electron lies in the film, away from the guest, in most or all of the cells.", "+2": "In r²SCAN an electron lies in the film, away from the guest, in most or all of the cells.", "+4": "In r²SCAN a hole lies in the film, or in a new bond between its anions, in most or all of the cells."}, "notes_on_the_results": {"doubts": ["At charge +5 in cell 1, in r²SCAN, r²SCAN+rVV10, PBEsol, HSE06 and DD-PBE0, a hole lies in the film, or in a new bond between its anions."]}, "run_times": ["the guest's starting places, by geometry alone, 2 runs: 6 to 8 s each on 4 vCPUs (AMD EPYC 9755).", "relaxations with a learned potential, and not DFT, 28 runs (113 atoms): 4 to 20 s each on one shared H100.", "relaxations at each charge, in r²SCAN at the searches' cutoff, in our DFT code, 2 runs (113 atoms): 95 to 97 s each on one H100.", "single points in r²SCAN, then r²SCAN+rVV10, then PBEsol, with the search for lower states, in our DFT code, 6 runs (112 to 113 atoms): 168 to 360 s each on 8 vCPUs (AMD EPYC, AMD EPYC 9755).", "single points in HSE06, then DD-PBE0, with the search for lower states, in our DFT code, 2 runs (112 atoms): 21 to 22 s each on one H200.", "single points in HSE06, then DD-PBE0, with the search for lower states, in our DFT code, 4 runs (113 atoms): 18 to 28 s each on one H100.", "relaxations of the film with the guest taken out, in r²SCAN at the searches' cutoff, in our DFT code, 2 runs (112 atoms): 250 to 463 s each on 4 vCPUs (AMD EPYC 9755).", "single points in r²SCAN, with the search for lower states, in our DFT code, 2 runs (112 atoms): 301 to 416 s each on 8 vCPUs (AMD EPYC 9755).", "the free atom in r²SCAN, in our DFT code (1 atoms): 38 s on 8 vCPUs (AMD EPYC).", "the free atom in r²SCAN+rVV10, in our DFT code (1 atoms): 64 s on 8 vCPUs (AMD EPYC).", "the free atom in PBEsol, in our DFT code (1 atoms): 25 s on 8 vCPUs (AMD EPYC).", "the free atom in HSE06, in our DFT code (1 atoms): 30 s on 8 vCPUs (AMD EPYC).", "the free atom in DD-PBE0, in our DFT code (1 atoms): 37 s on 8 vCPUs (AMD EPYC 9755).", "the guest's own crystal, relaxed in r²SCAN, in our DFT code (2 atoms): 23 s on 8 vCPUs (AMD EPYC).", "the guest's own crystal, relaxed in r²SCAN+rVV10, in our DFT code (2 atoms): 21 s on 8 vCPUs (AMD EPYC).", "the guest's own crystal, relaxed in PBEsol, in our DFT code (2 atoms): 15 s on 8 vCPUs (AMD EPYC)."]}